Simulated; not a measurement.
{"formula": "BaIr3Zn2", "space_group": "P6/mmm", "property": "optical response and colour of a metal", "method": {"name": "r²SCAN", "program": "dft", "known_error": "In our tests on 21 metals, its reflectance near 633 nm missed the measured one by 4 percentage points in the median, but by 19 to 28 in copper, TiN and AuAl₂, and in an earlier test by 38 in VN."}, "notes": ["The spectrum is that of independent particles, without local fields or spin–orbit coupling. The free electrons' damping isn't calculated, but taken as 0.1 eV. The transitions between bands are smeared by 0.1 eV, and their lifetimes, which would smooth peaks and dips, are left out.", "A reflectance is a flat surface's at normal incidence, and the colour is that of its mirror reflection in daylight. They and ε are means over polarisations. The film is free-standing and has that mean ε, and the sunlight is AM1.5G. The sphere is far smaller than the wavelength, and a value for a range is a mean over photon energy.", "These are the figures of the magnetic order that is given, and can change much with that order. The plasma energy and colour can be far off if the moments are false.", "The lowest plasmon is taken as the first energy at which ε₁ rises through zero with an ε₂ under 2, or under 5 if that zero is sharp. The strongest peak of energy loss can lie far higher. Over 8 eV ε₁ often grazes zero, so the plasmon can be many eV wide, and another zero could have counted. Its energy hasn't been tested against measurement."], "caution": "The crystal's structure or ground state is in some doubt; see the notes after the results.", "structure": {"cell": {"a": 5.549, "c": 4.071}, "sites": [["Ba", "1a", 0, 0, 0], ["Ir", "3g", 0.5, 0, 0.5], ["Zn", "2c", "1/3", "2/3", 0]], "relaxed_in": "r²SCAN", "starting_structure": "a calculated one from the Alexandria database"}, "values": {"unscreened_plasma_energy_of_free_electrons_eV": 3.75, "least_unscreened_plasma_energy_over_polarisations_eV": 3.62, "polarisation_of_plasmon_and_onset": "none, as they are those of the mean ε", "lowest_plasmon_eV": 12.53, "interband_onset_eV": null, "reflectance_percent": {"450 nm": 64, "550 nm": 65, "633 nm": 66, "650 nm": 67}, "permittivity_at_633_nm": {"ε1": -9.4, "ε2": 24}, "interband_ε2": {"0.5 eV": 46, "0.75 eV": 54, "1 eV": 53, "1.25 eV": 45, "1.5 eV": 36, "2 eV": 23, "3 eV": 6.6, "5 eV": 5.2}, "plasmonic_quality_−ε1/ε2_at_633_nm": 0.39, "colour_CIELAB": {"L*": 84, "a*": 0, "b*": 1, "C*": 1}, "sunlight_absorbed_by_an_opaque_piece_percent": 34, "daylight_through_a_10_nm_film_percent": 21, "width_of_hyperbolic_range_eV": 0.0, "absorption_of_a_small_sphere_in_water_um2_per_um3": {"400 to 700 nm": 20, "700 to 1350 nm": 3.3}, "mean_interband_ε2_from_800_to_2500_nm": 48}, "ground_state": {"method": "r²SCAN", "program": "dft", "energy_above_hull_meV_per_atom": 86, "magnetic_order": "ferromagnetic"}, "notes_on_the_results": {"notes": ["The free electrons' plasma energy is 3.75 eV (3.6 across c and 4.0 along c). The mean ε₁ first rises through zero at 0.53 eV, but with an ε₂ of 57 that is too damped to count as a plasmon. The lowest zero that is sharp, or has little loss, is the plasmon at 12.53 eV.", "Up to 8 eV, the mean ε₂ of the transitions between bands has a local peak of 54 at 0.8 eV. It is already over 1 at 0.3 eV, the lowest energy that is looked at, so no onset is given. A clear window, in which it stays under 1 just above the plasmon, is looked for only where the plasmon lies under 5 eV.", "At 633 nm, depending on the polarisation, it reflects 65% across c and 68% along c, a contrast of 3 points.", "The absorption of a small sphere of it in water has no strong, clear peak between 0.5 and 5 eV, but rises to 58 μm² per μm³ by 5 eV. The sphere's plasmon needs ε₁ near −3.5 and a small ε₂.", "From 5.72 eV to 7.27 eV, ε₁ is negative for one polarisation and positive for another, and that is the widest of several such stretches. But to count as hyperbolic it has to be larger in size than ε₂ in both, and no such range is 0.05 eV wide. Within that stretch it comes nearest at 6.96 eV, where ε is 1.1 + 6.6i across c and −0.50 + 4.3i along c.", "The remaining notes are on the crystal's structure and ground state.", "DFT often gives a metal weak moments that the real one lacks, so this one's may not be real.", "The moments vanish in a run with spin–orbit coupling, so the magnetic order that is given may exist only without it."]}, "run_times": {"this_property": ["r²SCAN single point with independent-particle optics (6 atoms, 972 k-points, 97 bands, k·p interpolation between the k-points, spin-polarised): 2.2 min on 4 vCPUs (AMD EPYC)."]}}